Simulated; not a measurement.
{"formula": "ZrCoAl4", "space_group": "Pmma", "property": "electric field gradients and quadrupole couplings", "method": {"name": "r²SCAN", "program": "dft", "known_error": "In our tests on 74 crystals, 83 quadrupole couplings of various elements lay typically 10% from the measured ones, and within 25% four times in five, though small ones can be far off."}, "notes": ["The gradients are for atoms at rest. Vzz is the tensor's principal value of largest size. A coupling is the size of eQVzz/h, for the isotope's tabulated quadrupole moment Q (Stone, IAEA, INDC(NDS)-0833, 2021). A site's number counts its element's sites in the structure's order.", "The remaining notes are on the crystal's structure and ground state.", "r²SCAN puts the magnetic metals Cr, Fe and Co too low in energy beside many of their compounds, so one that has been made can seem unstable, most of all where that element is among its competing phases."], "caution": "Some of these results are doubtful; see the notes after them.", "structure": {"cell": {"a": 7.49, "b": 3.857, "c": 6.519}, "sites": [["Zr", "2e", 0.25, 0, 0.3755], ["Co", "2e", 0.25, 0, 0.8052], ["Al", "2a", 0, 0, 0], ["Al", "2f", 0.25, 0.5, 0.0448], ["Al", "4j", 0.0689, 0.5, 0.6823]], "relaxed_in": "r²SCAN", "starting_structure": "a calculated one from the Alexandria database"}, "values": {"sites": {"Zr": {"Vzz_1e21_V_per_m2": 6.48, "asymmetry": 0.42, "isotope": "91Zr", "quadrupole_coupling_size_MHz": 27.6, "highest_NQR_line_MHz": 8.02}, "Co": {"Vzz_1e21_V_per_m2": -2.43, "asymmetry": 0.86, "isotope": "59Co", "quadrupole_coupling_size_MHz": 24.7, "highest_NQR_line_MHz": 4.86}, "Al1": {"Vzz_1e21_V_per_m2": -4.26, "asymmetry": 0.26, "Vzz_axis": "towards a neighbouring Co", "isotope": "27Al", "quadrupole_coupling_size_MHz": 15.1, "highest_NQR_line_MHz": 4.47}, "Al2": {"Vzz_1e21_V_per_m2": 2.38, "asymmetry": 0.55, "Vzz_axis": "along a", "isotope": "27Al", "quadrupole_coupling_size_MHz": 8.44, "highest_NQR_line_MHz": 2.41}, "Al3": {"Vzz_1e21_V_per_m2": 1.51, "asymmetry": 0.21, "Vzz_axis": "at 83° to its shortest bond (to Co)", "isotope": "27Al", "quadrupole_coupling_size_MHz": 5.35, "highest_NQR_line_MHz": 1.59}}}, "ground_state": {"method": "r²SCAN", "program": "dft", "energy_above_hull_meV_per_atom": 110, "magnetic_order": "none", "kind_of_order_is_decided_in_this_method": false}, "notes_on_the_results": {"notes": ["By Löwdin's projections, Al1's p orbital along the axis of Vzz holds 0.83 electrons, and the two across it 0.71 each on average; Al2's p orbital along the axis of Vzz holds 0.67 electrons, and the two across it 0.80 each on average; Al3's p orbital along the axis of Vzz holds 0.73 electrons, and the two across it 0.80 each on average. These counts move charge from anions to cations, so they compare only between sites with like neighbours, and to about 0.03 electron. In our tests an imbalance of under 0.2 electron followed the gradient poorly.", "At Zr and Co, a coarser mesh of k-points may change the gradient by up to a quarter, or by 0.04 × 10²¹ V/m² where it is small.", "Where the asymmetry is near 1, Vzz's sign and axis say little.", "The remaining notes are on the crystal's structure and ground state.", "The magnetic order is undecided, since the lowest states are too close to rank with confidence."]}, "run_times": {"this_property": ["r²SCAN single point with electric field gradients, 2 runs (12 atoms): 7 s (1,008 k-points) and 7 s (480 k-points) on 16 vCPUs (AMD EPYC).", "r²SCAN single point (12 atoms, 480 k-points): 16 s on 16 vCPUs (Intel Xeon).", "Together these used 8.0 vCPU-minutes."]}}